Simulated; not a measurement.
{"formula": "CdSe0.743S0.257", "space_group": "F-43m", "property": "random alloy", "of": {"alloy": "CdSe1-xSx", "x": 0.257}, "method": {"name": "r²SCAN+rVV10 on a special quasirandom cell of 70 atoms, at 0 K and without the entropy of mixing; the gap is HSE06's without spin–orbit coupling, self-consistent on one k-point, plus what a dense mesh adds in the end members, and with degenerate band edges averaged", "program": "The DFT code, and icet 4.0 for the arrangement", "known_error": "In our tests on 14 alloys of tetrahedral semiconductors, the gap (with spin–orbit coupling, where that was calculated) was on average 0.2 eV narrower than the measured one (mostly at low temperature); outside the nitrides the bowing was on average 0.1 eV off, and usually too small; and six alloys' interaction parameters lay on average 0.03 eV from those fitted to phase diagrams, usually above."}, "notes": ["The distances are means over each shared site's 4 nearest atoms.", "The formation energy is relative to hcp Cd, trigonal Se and orthorhombic S₈.", "Our list of phases has no other structure of this formula, so none was compared."], "values": {"band_gap_eV": 1.65, "band_gap_with_spin_orbit_eV": 1.55, "gap_type": "direct", "valence_top_at": "Γ", "conduction_bottom_at": "Γ", "bowing_at_this_x_eV": 0.18, "end_members_gaps_in_this_structure_eV": {"CdSe": 1.52, "CdS": 2.14}, "mixing_energy_meV_per_atom": 2.8, "interaction_parameter_eV_per_shared_site": 0.029, "formation_energy_eV_per_atom": -0.738, "density_g_per_cm3": 5.42, "volume_Å3_per_atom": 27.48, "volume_above_vegards_law_percent": -0.1, "mean_nearest_neighbour_distances_Å": {"Cd–Se": 2.64, "Cd–S": 2.54}}, "structure": {"cell": {"a": 6.036}, "sites": [["Cd", "4a", 0, 0, 0], [{"Se": 0.743, "S": 0.257}, "4c", 0.25, 0.25, 0.25]], "relaxed_in": "r²SCAN+rVV10", "starting_structure": "one between the relaxed CdSe and CdS, both begun in the structure of CdSe, which is a calculated one from the Materials Project"}, "ground_state": {"method": "r²SCAN+rVV10", "program": "dft", "energy_above_hull_meV_per_atom": 3}, "notes_on_the_results": {"notes": ["The gap with spin–orbit coupling is HSE06's, less the 0.10 eV that the coupling takes from r²SCAN+rVV10's gap in this cell.", "The structure is the supercell's average, in CdSe's symmetry, and the atoms lie up to 0.15 Å from its sites. A learned potential took the relaxation's first steps, and DFT finished it."]}, "run_times": {"this_property": ["r²SCAN+rVV10 single point, 6 runs (2 atoms): from 4 s (9×9×9 k-mesh) to 6 s (280 k-points) on 4 vCPUs, summing to 30 s.", "r²SCAN+rVV10 relaxation, 2 runs (2 atoms, 4 steps): 5 s (7×7×7 k-mesh) and 5 s (6×6×6 k-mesh) on 4 vCPUs.", "r²SCAN+rVV10 relaxation (70 atoms, 2×2×2 k-mesh, 3 steps): 87 s on 16 vCPUs (AMD EPYC).", "r²SCAN+rVV10 single point with band energies, 6 runs (2 atoms): from 4 s to 5 s (both of those: 6×6×6 k-mesh, bands at 45 k-points) on 4 vCPUs, summing to 25 s.", "r²SCAN+rVV10 single point with band energies (70 atoms, 1 k-point, bands at 1 k-point): 21 s on 16 vCPUs (AMD EPYC).", "The learned potential PET-MAD, first guess at the structure, which DFT may not use (2 atoms): 13 s on 4 vCPUs (AMD EPYC).", "The learned potential PET-MAD, relaxations of the shaken end members, with the choice of their supercell (70 atoms): 46 s on 4 vCPUs (AMD EPYC).", "HSE06 single point with band energies, 4 runs (2 atoms, bands at 2 k-points): from 6 s (35 k-points) to 11 s (7×7×7 k-mesh) on 16 vCPUs (AMD EPYC), summing to 34 s.", "icet and the learned potential PET-MAD, search for a special quasirandom structure, and its relaxation to start DFT from (70 atoms): 31 s on 4 vCPUs (AMD EPYC).", "r²SCAN+rVV10+SOC single point with band energies, 2 runs (2 atoms, 35 k-points, bands at 2 k-points): 6 to 7 s each on 4 vCPUs (AMD EPYC).", "r²SCAN+rVV10+SOC single point with band energies (70 atoms, 1 k-point, bands at 1 k-point): 68 s on 16 vCPUs (AMD EPYC).", "HSE06 single point with unfolded bands (70 atoms, 1 k-point, bands at 1 k-point): 9.0 min on 32 vCPUs (AMD EPYC).", "Together these used 5.9 vCPU-hours.", "Its runs, timed or not, include those on its pure end members."]}}